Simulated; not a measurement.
{"material": "MnAs on 6H-SiC(0001)", "family": "contacts to silicon carbide", "design": {"semiconductor": "6H-SiC", "face": "(0001)", "contact": "MnAs"}, "method": "Our DFT code. The contact is strained by up to 7% to fit the semiconductor's face, in up to eight orientations. For each, the learned potential PET-MAD searches where the two crystals end and how their outer atoms lie. Cells are ranked by its interface energy plus its energy for straining 1 nm of the contact. The lowest four, of those within 0.4 J/m² of the lowest, are relaxed in r²SCAN with PAW at 480 eV. Each alternates semiconductor and contact, with no vacuum and two interfaces, which are searched separately. Unless the face is polar, its barrier is the mean of the two. The electrostatic potential in the semiconductor's middle places the bulk's HSE06 band edges against r²SCAN's Fermi level, and the result is the mean over the cells. A cell's k-mesh is shifted to leave out the zone's centre and its other high-symmetry points, so that r²SCAN's narrow gap holds the Fermi level back less. VASP supplied the edges' small steps from the k-mesh to the true extrema, and the valence edge's rise by spin–orbit coupling.", "check_against_measurements": {"summary": "This method failed its comparison with measurements on such contacts. Against 8 published barriers of cleanly laid or reacted contacts on bare 6H-SiC, it was 0.39 eV off (root mean square), and 0.18 eV too high on average. Seven more, on oxygen-covered 3C-SiC, were 0.71 eV too low. Over all 15, the difference between two contacts was 0.51 eV off, which is worse than the 0.41 eV of predicting none, and had the right sign in only 12 of 23 pairs that differ by 0.2 eV or more. Most compounds, and interface energies, are unchecked. The calculated gaps are 0.11 to 0.14 eV under the measured ones in Hara's thesis (Kyoto University). So these values are this method's, and aren't known to be a real contact's.", "properties": {}}, "no_result": "1 of its 1 cells gave no result, as their electrons didn't reach self-consistency, their distances or energies were impossible, or their runs were lost.", "run_times": ["structure search with the learned potential PET-MAD (99 atoms): 700 s on 16 vCPUs (AMD EPYC)."]}